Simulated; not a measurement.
{"formula": "VMnGa5", "space_group": "Cmmm", "property": "electric field gradients and quadrupole couplings", "method": {"name": "r²SCAN", "program": "dft", "known_error": "In our tests on 74 crystals, none a known magnet or with a U, 83 quadrupole couplings lay typically 10% from the measured ones, but small ones can be far off, and in four salts with nearly degenerate d orbitals Fe's Mössbauer splittings were mostly 1.6 to 3 times too large."}, "notes": ["The gradients are for atoms at rest. Vzz is the tensor's principal value of largest size. A coupling is the size of eQVzz/h, for the isotope's tabulated quadrupole moment Q (Stone, IAEA, INDC(NDS)-0833, 2021). A site's number counts its element's sites in the structure's order.", "The gradients are those of the magnetic state, whose order, uneven filling of the orbitals or slight distortion can give a site a gradient or an asymmetry that the structure's symmetry forbids. Where it makes a site's atoms differ, the largest is given. An NQR line leaves out the hyperfine field of that order, which would split it.", "The remaining notes are on the crystal's structure and ground state.", "r²SCAN can give a metal moments that are too large, or that the real one lacks, and can choose the wrong order."], "caution": "Some of these results are doubtful; see the notes after them.", "values": {"sites": {"V": {"Vzz_1e21_V_per_m2": -4.33, "asymmetry": 0.35, "isotope": "51V", "quadrupole_coupling_size_MHz": 5.44, "highest_NQR_line_MHz": 1.15}, "Mn": {"Vzz_1e21_V_per_m2": -5.48, "asymmetry": 0.55, "isotope": "55Mn", "quadrupole_coupling_size_MHz": 43.8, "highest_NQR_line_MHz": 12.5}, "Ga1": {"Vzz_1e21_V_per_m2": -7.63, "asymmetry": 0.67, "Vzz_axis": "along b", "isotope": "69Ga", "quadrupole_coupling_size_MHz": 31.6, "highest_NQR_line_MHz": 16.9}, "Ga2": {"Vzz_1e21_V_per_m2": -10.5, "asymmetry": 0.95, "Vzz_axis": "along a", "isotope": "69Ga", "quadrupole_coupling_size_MHz": 43.6, "highest_NQR_line_MHz": 24.9}, "Ga3": {"Vzz_1e21_V_per_m2": 7.28, "asymmetry": 0.95, "Vzz_axis": "at 76° to its shortest bond (to Mn)", "isotope": "69Ga", "quadrupole_coupling_size_MHz": 30.1, "highest_NQR_line_MHz": 17.2}, "Ga4": {"Vzz_1e21_V_per_m2": 6.68, "asymmetry": 0.95, "Vzz_axis": "at 83° to its shortest bond (to V)", "isotope": "69Ga", "quadrupole_coupling_size_MHz": 27.6, "highest_NQR_line_MHz": 15.7}}}, "structure": {"cell": {"a": 12.538, "b": 12.514, "c": 2.676}, "sites": [["V", "4g", 0.1797, 0, 0], ["Mn", "4i", 0, 0.32, 0], ["Ga", "2c", 0.5, 0, 0.5], ["Ga", "2d", 0, 0, 0.5], ["Ga", "8q", 0.1171, 0.1785, 0.5], ["Ga", "8q", 0.1784, 0.3836, 0.5]], "relaxed_in": "r²SCAN", "starting_structure": "a calculated one from the Materials Project"}, "ground_state": {"method": "r²SCAN", "program": "dft", "energy_above_hull_meV_per_atom": 27, "magnetic_order": "ferromagnetic"}, "notes_on_the_results": {"notes": ["By Löwdin's projections, Ga1's p orbital along the axis of Vzz holds 0.89 electrons, and the two across it 0.67 each on average; Ga2's p orbital along the axis of Vzz holds 0.89 electrons, and the two across it 0.66 each on average; Ga3's p orbital along the axis of Vzz holds 0.64 electrons, and the two across it 0.80 each on average. These counts move charge from anions to cations, so they compare only between sites with like neighbours, and to about 0.03 electron. In our tests such counts followed large changes of a gradient, but not always those of about 10%.", "At V and Mn, a coarser mesh of k-points may change the gradient by up to a quarter, or by 0.04 × 10²¹ V/m² where it is small.", "Where the asymmetry is near 1, Vzz's sign and axis say little."]}, "run_times": {"this_property": ["r²SCAN single point with electric field gradients, 2 runs (14 atoms, spin-polarised): 21 s (432 k-points) and 57 s (896 k-points) on 16 vCPUs.", "r²SCAN single point (14 atoms, 416 k-points, spin-polarised): 1.7 min on 16 vCPUs (Intel Xeon).", "Together these used 48 vCPU-minutes."]}}